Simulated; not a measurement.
{"formula": "CrSi", "space_group": "P2_13", "property": "dilute substitutional solute", "of": {"solute": "Ga"}, "method": {"name": "r²SCAN supercell, relaxed in a fixed cell and corrected for its strain", "program": "dft", "known_error": "In pure non-magnetic metals, plain r²SCAN missed 22 measured heats of solution by 0.13 eV on average and up to 0.5, 32 changes of volume by 0.6 Å³ and up to 3.8, with transition metals' the worst, and 18 bindings with a vacancy by 0.07 eV and up to 0.2, and all three heats at saturation were 0.3 to 0.7 eV too high; no compound was checked; no magnet was checked in this functional."}, "notes": ["One atom of Ga took the place of one of Si or Cr in a ferrimagnetic supercell of 72 atoms that repeats every 10.4 Å, and the atoms were relaxed in the fixed cell. Each of four unlike sites was calculated.", "The remaining notes are on the crystal's structure and ground state.", "r²SCAN puts the magnetic metals Cr, Fe and Co too low in energy beside many of their compounds, so one that has been made can seem unstable, most of all where that element is among its competing phases.", "r²SCAN can give a metal moments that are too large, or that the real one lacks, and can choose the wrong order."], "caution": "The crystal's structure or ground state is in some doubt; see the notes after the results.", "values": {"replaces": "Si", "heat_of_solution_from_its_element_eV": 0.35, "chemical_potential_of_the_replaced_atom_for_that_heat_from_its_element_eV": -0.33, "heat_of_solution_at_saturation_eV": 0.45, "change_of_volume_Å3_per_solute_atom": 4.5}, "structure": {"cell": {"a": 4.621}, "sites": [["Cr", "4a", 0.1114, 0.1114, 0.1114], ["Si", "4a", 0.4039, 0.4039, 0.4039]], "relaxed_in": "r²SCAN", "starting_structure": "a measured one from the Crystallography Open Database"}, "ground_state": {"method": "r²SCAN", "program": "dft", "energy_above_hull_meV_per_atom": 70, "magnetic_order": "ferrimagnetic", "kind_of_order_is_decided_in_this_method": false}, "notes_on_the_results": {"notes": ["Its heat of solution on Si is 0.35 eV, counted from α-Ga (space group Cmce). By these energies the host lies above a mixture of other phases, and so can't grow in equilibrium. The conditions that those would set stand in for its growth, with a chemical potential, counted from the element at 0 K, of −0.33 eV for Si. The heat would be 0.42 eV on Si, 1.01 eV on Cr and 1.11 eV on Cr. At saturation the heat on Si is 0.45 eV, with chemical potentials, counted from the elements at 0 K, of −0.10 eV for Ga and −0.33 eV for Si, in equilibrium with solid Cr₅Si₃ (structure by analogy), solid CrSi₂ from the Materials Project and solid CrGa (structure by analogy). That heat depends on how stable solid Cr₅Si₃ and solid CrGa really are, for which only a predicted structure was used. The higher the heat at saturation, the less dissolves. The host lies 70 meV per atom above its competing phases of other formulas, and is taken as level with them for the chemical potentials, which is a convention: setting them by the host and some of those phases could move a heat by many times that much.", "With the Ga on Si, relaxing moves the nearest atoms: 7 Cr by 0.06 Å outwards on average; 2 Si by 0.01 Å inwards. The Ga ends 0.03 Å off the site, and as nearest neighbours has 7 Cr at 2.40 to 2.65 Å and 5 Si at 2.79 to 2.87 Å. By the cell's stress and the host's bulk modulus, each atom of Ga would swell the crystal by 4.5 Å³, or 37% of a mean atom's volume. The Ga has next to no moment. It changes the crystal's net moment by +0.13 μB.", "On Si the Ga would change the volume by +4.2 Å³, and has 7 Cr at 2.43 to 2.59 Å and 6 Si at 2.82 to 2.90 Å. On Cr it would change the volume by +3.3 Å³, and has 7 Si at 2.53 to 2.62 Å and 6 Cr at 2.71 to 2.94 Å. On Cr it would change the volume by +3.8 Å³, and has 7 Si at 2.57 to 2.65 Å and 6 Cr at 2.76 to 2.89 Å.", "No site between the atoms was calculated. Each cell was relaxed again after the Ga had been pushed 0.3 Å off its place, so that no symmetry could hold it. That gained no more than 0.02 eV. A lower form may still have been missed. Zero-point motion and the entropy of vibrations are left out.", "The remaining notes are on the crystal's structure and ground state.", "The magnetic order is undecided, since the lowest states are too close to rank with confidence.", "In its magnetic order, a distortion strains the crystal by up to 0.7% and shifts atoms by up to 0.05 Å, which is averaged out in the structure that is given."]}, "run_times": {"this_property": ["Choice of a supercell: 2 s on 16 vCPUs (AMD EPYC).", "r²SCAN single point (8 atoms, 1,458 k-points, spin-polarised): 24 s on 16 vCPUs (Intel Xeon).", "r²SCAN single point, 6 runs (spin-polarised): from 19 s (8 atoms, 1,458 k-points) to 11 min (72 atoms, 162 k-points) on 16 vCPUs (AMD EPYC), summing to 28 min.", "r²SCAN relaxation in a fixed cell, 12 runs (72 atoms, 3×3×3 k-mesh, spin-polarised): from 78 s (5 steps) to 6.0 min (7 steps) on 16 vCPUs (AMD EPYC), summing to 36 min.", "Together these used 17 vCPU-hours.", "Its runs, timed or not, include those on the perfect crystal, but not any shared ones behind its elements' energies and its competing phases."]}}